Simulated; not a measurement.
{"formula": "Au2SeS", "space_group": "Cm", "property": "lattice thermal conductivity", "of": {"temperature_K": 600}, "method": {"name": "the phonons' Boltzmann equation with three-phonon, four-phonon and isotope scattering, and wave-like tunnelling between branches, on forces from r²SCAN+rVV10", "program": "The DFT code, phono3py 4.13 and FourPhonon 1.3, with our own scripts for the force constants", "known_error": "In our test of r²SCAN+rVV10 near 300 K on 14 crystals of layers or chains, and none of molecules, it was typically a factor of 1.4 from the measured value, and mostly too high."}, "notes": ["Se and S are ordered here on sites with like surroundings, over which a real sample may mix them at random. The conductivity is the ordered model's. Scattering by disorder is left out, so the disordered alloy's may be several times lower, above all where it mixes unlike masses.", "The conductivity is a mean over directions, for the perfect lattice as it is at 0 K, whether or not that survives to this temperature.", "The force constants were fitted to the forces in 250 randomly displaced supercells, with Born charges found by perturbation theory with r²SCAN.", "Across weak bonds the value is the least sure: in three layered crystals, other random supercells moved it by 11 to 24%, and the ratio of the best direction to the worst by up to 37%.", "The strongest bonds set the cubic forces' share, which says little of a loosely held atom.", "The carriers' medians are weighted by the heat that each mode carries, and that of the free path needn't be the product of the other two. These medians follow whichever modes still carry the heat, so more scattering can raise them.", "The carriers' speed along a direction is only its part that way, and the figures that name no direction are of the mean.", "Branches are counted from the lowest at each wavevector.", "The phonons' mesh has 3,762 wavevectors, and a listed mode's share of the heat is that of all its equivalent wavevectors together. The modes nearest Γ also stand for the longer waves that the mesh misses, so their shares, and those of the lowest frequencies, depend on the mesh. The four-phonon rates are sampled at random, so the lifetime and share of a mode that is scattered mostly that way can be far off.", "Tunnelling between branches is in the conductivity, and is left out of the shares of the heat and of the medians.", "The grains' walls are taken to scatter every phonon. The values by axis within one grain include tunnelling.", "An element's sites are numbered in the order in which the structure lists them.", "Wavevectors q are in the reciprocal axes of the conventional cell.", "The values leave out spin–orbit coupling."], "caution": "The crystal's structure or ground state is in some doubt; see the notes after the results.", "structure": {"cell": {"a": 8.284, "b": 3.59, "c": 6.262, "beta": 104.91}, "sites": [["Au", "2a", 0, 0, 0], ["Au", "2a", 0.4996, 0, 0.4857], ["Se", "2a", 0.1581, 0, 0.7236], ["S", "2a", 0.8529, 0, 0.2667]], "relaxed_in": "r²SCAN+rVV10", "starting_structure": "a calculated one from the Open Quantum Materials Database"}, "values": {"conductivity_W_per_m_K": 4.0, "conductivity_by_axis_W_per_m_K": {"a": 1.1, "b": 7.6, "c": 3.4}, "principal_conductivities_W_per_m_K": [0.88, 3.4, 7.6], "isotopically_pure_conductivity_W_per_m_K": 4.0, "conductivity_in_100_nm_grains_W_per_m_K": 3.1, "conductivity_by_axis_within_one_100_nm_grain_W_per_m_K": {"a": 0.88, "b": 6.0, "c": 2.7}, "frequency_below_which_heat_is_carried_in_100_nm_grains_cm-1": {"50%": 47, "90%": 102}, "percent_of_heat_by_the_lowest_three_branches_in_100_nm_grains": 61, "lattice_thermal_diffusivity_mm2_per_s": 2.2, "isochoric_heat_capacity_MJ_per_m3_K": 1.81, "heat_carriers": {"median_free_path_nm": 18, "median_speed_km_per_s": 1.5, "median_lifetime_ps": 12, "percent_of_heat_capacity_that_carries_half_the_heat": 5.4}, "heat_carriers_along_the_best_direction": {"median_speed_km_per_s": 1.5, "median_lifetime_ps": 11, "percent_of_heat_capacity_that_carries_half_the_heat": 3.5}, "heat_carriers_along_the_worst_direction": {"median_speed_km_per_s": 0.69, "median_lifetime_ps": 16, "percent_of_heat_capacity_that_carries_half_the_heat": 1.0}, "frequency_below_which_heat_is_carried_cm-1": {"50%": 40, "90%": 101}, "percent_of_heat_by_frequency_cm-1": {"0 to 20": 17, "20 to 40": 32, "40 to 60": 16, "60 to 80": 14, "80 to 100": 10, "100 to 120": 7, "over 120": 3}, "percent_of_heat_by_branch": {"1": 20, "2": 21, "3": 25, "4": 6, "5": 14, "6": 13, "7 to 12": 1}, "modes_that_carry_the_most_heat": [{"branch": 3, "at": "q = (0, 1/19, 0)", "equivalent_wavevectors": 2, "frequency_cm-1": 17, "speed_km_per_s": 3.3, "lifetime_ps": 91, "percent_of_heat": 1.3}, {"branch": 3, "at": "q = (1/9, 1/19, 0)", "equivalent_wavevectors": 4, "frequency_cm-1": 18, "speed_km_per_s": 3.1, "lifetime_ps": 61, "percent_of_heat": 1.3}, {"branch": 3, "at": "q = (0, 1/19, 1/11)", "equivalent_wavevectors": 4, "frequency_cm-1": 20, "speed_km_per_s": 3.1, "lifetime_ps": 38, "percent_of_heat": 0.8}, {"branch": 3, "at": "q = (1/9, 1/19, −1/11)", "equivalent_wavevectors": 4, "frequency_cm-1": 20, "speed_km_per_s": 2.8, "lifetime_ps": 48, "percent_of_heat": 0.8}, {"branch": 3, "at": "q = (0, 0, 1/11)", "equivalent_wavevectors": 2, "frequency_cm-1": 12, "speed_km_per_s": 2.4, "lifetime_ps": 74, "percent_of_heat": 0.6}, {"branch": 2, "at": "q = (0, 1/19, 1/11)", "equivalent_wavevectors": 4, "frequency_cm-1": 11, "speed_km_per_s": 1.9, "lifetime_ps": 71, "percent_of_heat": 0.5}, {"branch": 2, "at": "q = (2/9, 1/19, −1/11)", "equivalent_wavevectors": 4, "frequency_cm-1": 17, "speed_km_per_s": 2.6, "lifetime_ps": 38, "percent_of_heat": 0.4}, {"branch": 2, "at": "q = (1/9, 0, −1/11)", "equivalent_wavevectors": 2, "frequency_cm-1": 5, "speed_km_per_s": 1.3, "lifetime_ps": 200, "percent_of_heat": 0.4}], "heat_capacity_weighted_anharmonic_linewidth_percent_of_frequency": 1.8, "that_linewidth_without_four_phonon_scattering_percent": 0.7, "cubic_forces_at_classical_thermal_displacements_percent_of_harmonic": 26, "four_phonon_percent_of_heat_carrying_phonons_scattering": 22, "tunnelling_percent_of_conductivity": 1}, "ground_state": {"method": "r²SCAN+rVV10", "program": "dft", "energy_above_hull_meV_per_atom": 4, "magnetic_order": "none"}, "notes_on_the_results": {"notes": ["The direction of the lowest principal value lies 4° from the normal to b and c.", "The conductivity would be 42% higher without four-phonon scattering, and 10% lower in the relaxation-time approximation.", "Our own correction for the longest sound waves, which phono3py's mesh samples poorly, gives 4% of the conductivity.", "By the fitted force constants, the lowest optical mode at Γ is 58 cm⁻¹, with 90% of its kinetic energy on Au (55% on Au1 and 35% on Au2); and the lowest mode of the waves that double the cell, at q = (1, 0, 1/2), is 22 cm⁻¹, moving the atoms mostly along b, with 65% of its kinetic energy on Au (65% on Au2) and 25% on Se. Under 40 cm⁻¹ the fit can be off by tens of cm⁻¹, and can hide a weak instability. A mode can be low because its atoms are heavy, so these shares needn't show which atom is held most loosely.", "A separate calculation of its harmonic spectrum, by frozen waves, found no imaginary mode at its own wavevectors.", "The remaining notes are on the crystal's structure and ground state.", "In r²SCAN+rVV10, a gap as narrow as this crystal's is often half the real one, or less."]}, "run_times": {"this_property": ["Drawing of randomly displaced supercells: 2 s on 4 vCPUs (AMD EPYC).", "r²SCAN+rVV10 single point, 254 runs: from 8 s (20 atoms, 36 k-points) to 63 s (32 atoms, 80 k-points) on 16 vCPUs, summing to 79 min.", "r²SCAN DFPT permittivity and Born charges with their ground state (4 atoms, 240 k-points, further k-points of its own for the field's response): 25 s on 16 vCPUs (AMD EPYC).", "phono3py and FourPhonon, phonon Boltzmann transport with three-phonon scattering and randomly sampled four-phonon processes, after a fit of force constants to given forces (4 atoms, 3,762 three-phonon q-points): 8.7 min on 16 vCPUs (AMD EPYC).", "Together these used 23 vCPU-hours."]}}